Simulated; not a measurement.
{"formula": "HfZr5N5", "space_group": "C2/m", "property": "optical response and colour of a metal", "method": {"name": "r²SCAN", "program": "dft", "known_error": "In our tests on 21 metals, its reflectance near 633 nm missed the measured one by 4 percentage points in the median, but by 19 to 28 in copper, TiN and AuAl₂, and in an earlier test by 38 in VN."}, "notes": ["The spectrum is that of independent particles, without local fields or spin–orbit coupling. The free electrons' damping isn't calculated, but taken as 0.1 eV. The transitions between bands are smeared by 0.1 eV, and their lifetimes, which would smooth peaks and dips, are left out.", "A reflectance is a flat surface's at normal incidence, and the colour is that of its mirror reflection in daylight. They and ε are means over polarisations. The film is free-standing and has that mean ε, and the sunlight is AM1.5G. The sphere is far smaller than the wavelength, and a value for a range is a mean over photon energy.", "The lowest plasmon is taken as the first energy at which ε₁ rises through zero with an ε₂ under 2, or under 5 if that zero is sharp. The strongest peak of energy loss can lie far higher. Over 8 eV ε₁ often grazes zero, so the plasmon can be many eV wide, and another zero could have counted. Its energy hasn't been tested against measurement."], "structure": {"cell": {"a": 10.254, "b": 4.591, "c": 6.453, "beta": 108.64}, "sites": [["Hf", "2a", 0, 0, 0], ["Zr", "2c", 0, 0, 0.5], ["Zr", "4i", 0.3255, 0, 0.6671], ["Zr", "4i", 0.3298, 0, 0.1626], ["N", "2b", 0, 0.5, 0], ["N", "4i", 0.1621, 0, 0.3258], ["N", "4i", 0.164, 0, 0.8383]], "relaxed_in": "r²SCAN", "starting_structure": "a calculated one from the Alexandria database"}, "values": {"unscreened_plasma_energy_of_free_electrons_eV": 4.23, "least_unscreened_plasma_energy_over_polarisations_eV": 3.33, "polarisation_of_plasmon_and_onset": "in the direction in which the crystal conducts best", "lowest_plasmon_eV": 16.01, "interband_onset_eV": null, "reflectance_percent": {"450 nm": 57, "550 nm": 63, "633 nm": 65, "650 nm": 65}, "permittivity_at_633_nm": {"ε1": -10, "ε2": 19}, "interband_ε2": {"0.5 eV": 62, "0.75 eV": 46, "1 eV": 34, "1.25 eV": 31, "1.5 eV": 30, "2 eV": 18, "3 eV": 7.2, "5 eV": 4.7}, "plasmonic_quality_−ε1/ε2_at_633_nm": 0.53, "colour_CIELAB": {"L*": 83, "a*": 0, "b*": 6, "C*": 6}, "sunlight_absorbed_by_an_opaque_piece_percent": 36, "daylight_through_a_10_nm_film_percent": 28, "width_of_hyperbolic_range_eV": 0.0, "absorption_of_a_small_sphere_in_water_um2_per_um3": {"400 to 700 nm": 23, "700 to 1350 nm": 4.6}, "mean_interband_ε2_from_800_to_2500_nm": 39}, "ground_state": {"method": "r²SCAN", "program": "dft", "energy_above_hull_meV_per_atom": 15, "magnetic_order": "none"}, "notes_on_the_results": {"notes": ["The free electrons' plasma energy is 4.23 eV (4.8 along c, 4.5 along b and 3.3 perpendicular to the bc plane). The plasmon is given for light polarised in the direction in which the crystal conducts best. That polarisation's ε₁ first rises through zero at 3.86 eV, but with an ε₂ of 4.5 that is too damped to count as a plasmon. With such a loss a zero counts only if its width is under a fifth of its energy, and this one's width is 2.36 eV. The lowest zero that is sharp, or has little loss, is the plasmon at 16.01 eV.", "For light polarised in the direction in which the crystal conducts best, the ε₂ of the transitions between bands is already over 1 at 0.3 eV, the lowest energy that is looked at, so no onset is given. A clear window, in which it stays under 1 just above the plasmon, is looked for only where the plasmon lies under 5 eV.", "At 633 nm, by axis, ε is −15 + 16i at 50° from c, −12 + 23i at 31° from a and −3.2 + 18i along b. Depending on the polarisation, the reflectance runs from 56 to 72%, a contrast of 17 points by the unrounded values.", "Between 0.5 and 5 eV, a small sphere of it in water absorbs with its most prominent peak at 3.52 eV, where its cross-section for each volume is 62 μm² per μm³ and ε is −2.1 + 5.0i for the polarisation that absorbs most. The sphere's plasmon needs ε₁ near −3.5 and a small ε₂.", "From 1.14 eV to 1.38 eV, ε₁ is negative for one polarisation and positive for another, and that is the widest of several such stretches. But to count as hyperbolic it has to be larger in size than ε₂ in both, and no such range is 0.05 eV wide. Within that stretch it comes nearest at 1.24 eV, where ε is −13 + 34i at 31° from c and 3.4 + 27i along b."]}, "run_times": {"this_property": ["r²SCAN single point with independent-particle optics (11 atoms, 480 k-points, 76 empty bands): 20 min on 16 vCPUs (AMD EPYC)."]}}